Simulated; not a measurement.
{"formula": "RuSi4P4", "space_group": "P1", "property": "point defect", "of": {"defect": "As on P's site", "site": ["P", "1a", 0.3425, 0.2297, 0.7592]}, "method": {"name": "r²SCAN supercell at one k-point, searched from several starting structures in PBEsol, corrected for its size, and set against HSE06's band edges", "program": "VASP 6.6.1, with our DFT code for the band edges and the permittivity, and pydefect 0.10.1 for the correction", "known_error": "This sort of defect wasn't checked systematically, but donors' levels deeper than 0.1 eV were 0.4 eV from measured ones on average, and anion vacancies' 0.6 eV; formation energies were 0.5 eV off for Schottky and Frenkel pairs, nearly all in halides, and a like calculation of neutral oxygen vacancies was 0.8 eV off."}, "notes": ["The remaining notes are on the crystal's structure and ground state.", "The gap in r²SCAN is typically 20 to 30% too narrow, by our tests."], "caution": "Some of these results are doubtful; see the notes after them.", "structure": {"cell": {"a": 4.952, "b": 5.652, "c": 6.181, "alpha": 85.5, "beta": 68.24, "gamma": 70.65}, "sites": [["Ru", "1a", 0, 0, 0], ["Si", "1a", 0.2375, 0.3455, 0.4333], ["Si", "1a", 0.3599, 0.5967, 0.8812], ["Si", "1a", 0.6713, 0.777, 0.2267], ["Si", "1a", 0.845, 0.974, 0.6902], ["P", "1a", 0.1609, 0.0181, 0.3199], ["P", "1a", 0.3425, 0.2297, 0.7592], ["P", "1a", 0.6209, 0.4132, 0.1237], ["P", "1a", 0.7677, 0.6447, 0.5643]], "relaxed_in": "r²SCAN", "starting_structure": "a calculated one from the Materials Project"}, "values": {"host_band_gap_eV": 2.24, "stable_charges": [0], "transition_levels": [], "formation_energy_with_fermi_level_at_valence_band_top_eV": {"0": 0.1, "-2": 5.25}, "formation_energy_with_fermi_level_in_mid_gap_eV": 0.1, "growth_for_these_energies": {"favours_the_defect": "most", "chemical_potentials_from_elements_at_0_K_eV": {"As": -0.07, "P": -0.39}, "in_equilibrium_with": ["solid RuSi₂ from the Materials Project", "solid SiAs₂ from the Materials Project"]}}, "ground_state": {"method": "r²SCAN", "program": "our DFT code", "energy_above_hull_meV_per_atom": 0, "magnetic_order": "none"}, "notes_on_the_results": {"notes": ["Charges from +2 to −2 were calculated, in a supercell of 54 atoms whose images lie 9.6 Å apart. There, at one mean-value k-point, away from Γ, VASP relaxed 18 defect structures with PBEsol, and then, with r²SCAN, the best at each charge that the defect held. A relaxation stops, often at its first step in the second functional, once it is predicted to gain under 4 meV more in the first or 8 meV in the second, and that gain is counted. One that runs out of steps may have up to 50 meV left. The size correction (after Kumagai and Oba) uses a static permittivity of 15.4 to 17.8 by axis. Of three sites it is on the one that is lowest at a charge of 0, by 0.13 and 0.13 eV in PBEsol. Its other charges were started only there, and on another site its levels may differ. Of the four sites that P has, only three were calculated.", "Aligned by the mean electrostatic potential, HSE06's valence-band top lies 0.46 eV below r²SCAN's, and its conduction-band bottom 0.12 eV above r²SCAN's, whose gap is 1.66 eV with the supercell's settings. Unless it is said below, a deep level stays put while those edges move, so its depth changes by that edge's shift.", "The defect is neutral at every Fermi level, with no level in the gap. No negative state was found to be stable in the gap (though the crossing (0/−2) lies only 0.34 eV inside the conduction band).", "At a charge of 0, it has 3 Si at 2.33 to 2.40 Å and 1 Ru at 2.55 Å, where P had 3 Si at 2.26 to 2.32 Å and 1 Ru at 2.46 Å.", "At a charge of −2, where it isn't stable, the last carriers may be the band's own, which only so small a cell holds near the defect. An electron that might trap itself beside it wasn't sought. Only the nearest neighbours are listed, so longer bonds may be left out."]}, "run_times": {"this_property": ["Our DFT code, r²SCAN single point (9 atoms, 75 k-points): 9 s on 4 vCPUs (AMD EPYC).", "Our DFT code, HSE06 single point with band energies (9 atoms, 75 k-points, bands at 9 k-points): 2.1 min on 16 vCPUs (AMD EPYC).", "Our DFT code, r²SCAN single point with band energies (9 atoms, 150 k-points, bands at 4 k-points): 15 s on 4 vCPUs (AMD EPYC).", "Our DFT code, r²SCAN DFPT Γ-point phonons, permittivity and Born charges with their ground state (9 atoms, 120 k-points, further k-points of its own for the field's response): 59 s on 16 vCPUs (AMD EPYC).", "pydefect, finite-size charge corrections, 14 runs: 2 s each on 4 vCPUs (Intel Xeon), summing to 28 s.", "Its runs, timed or not, include those on the perfect crystal, and any on an element, but not those behind its hull of competing phases."]}}